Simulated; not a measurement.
{"series": "Ions by the loss of Cl from BMeₙCl, in the gas", "what_changes": "the number of Me ligands, n", "about": "These values are gathered from the members' own records, and the series may have further members that aren't given here. A pair of members is compared in the methods that have both. The methods disagree on it if two put it in opposite orders, each by more than any stated margin, and it's otherwise too close to tell if one is within that margin. Signs are counted likewise. A percentage is null where the mean size is within the margin. Agreement between methods doesn't show that they're right.", "quantities": [{"quantity": "the threshold at 0 K of dissociative attachment, with the electron on what is lost, in eV", "methods_and_checks": ["A threshold is the least energy that an electron has to bring for the parts at rest, with no barrier or resonance calculated, and a negative one means that the step gives out energy. Single points in PySCF, in a triple-zeta basis with diffuse functions (quadruple zeta for CCSD(T)), on ωB97X-D3(BJ) structures, with a shared spin–orbit shift and, unless the value is vertical, zero-point energy. A member may never have been made. Each ion has the lowest form that any start reached. Other isomers weren't searched for, and may lie lower. Thresholds of attachment aren't checked against measurements."], "members": [{"member": "e⁻ + BCl → B + Cl⁻", "ωB97M-V": 1.75, "PBE0-D3(BJ)": 1.73, "r²SCAN-D4": 1.68, "B2GP-PLYP-D3(BJ)": 1.62, "CCSD(T)": 1.68}, {"member": "e⁻ + BMeCl → BMe + Cl⁻", "ωB97M-V": 0.4, "PBE0-D3(BJ)": 0.85, "r²SCAN-D4": 0.95, "B2GP-PLYP-D3(BJ)": 0.61, "CCSD(T)": 0.4}, {"member": "e⁻ + BMe2Cl → BMe2 + Cl⁻", "ωB97M-V": 1.84, "PBE0-D3(BJ)": 1.76, "r²SCAN-D4": 1.65, "B2GP-PLYP-D3(BJ)": 1.77, "CCSD(T)": 1.81}], "agreement": {"margin": 0.05, "all methods": {"on_each_member's_sign": {"agree": 3, "disagree": 0}, "on_each_pair's_order": {"agree": 2, "disagree": 0, "too_close_to_tell": 1}}, "PBE0-D3(BJ) against ωB97M-V": {"on_each_member's_sign": {"agree": 3, "disagree": 0}, "on_each_pair's_order": {"agree": 2, "disagree": 0, "too_close_to_tell": 1}, "mean_difference": 0.117, "mean_absolute_difference_as_percent_of_the_mean_size": 13.8, "mean_absolute_difference_in_changes_between_members_as_percent_of_their_mean_size": 36.8}, "r²SCAN-D4 against ωB97M-V": {"on_each_member's_sign": {"agree": 3, "disagree": 0}, "on_each_pair's_order": {"agree": 2, "disagree": 0, "too_close_to_tell": 1}, "mean_difference": 0.0967, "mean_absolute_difference_as_percent_of_the_mean_size": 20.3, "mean_absolute_difference_in_changes_between_members_as_percent_of_their_mean_size": 51.4}, "B2GP-PLYP-D3(BJ) against ωB97M-V": {"on_each_member's_sign": {"agree": 3, "disagree": 0}, "on_each_pair's_order": {"agree": 3, "disagree": 0}, "mean_difference": 0.00333, "mean_absolute_difference_as_percent_of_the_mean_size": 10.3, "mean_absolute_difference_in_changes_between_members_as_percent_of_their_mean_size": 23.6}, "CCSD(T) against ωB97M-V": {"on_each_member's_sign": {"agree": 3, "disagree": 0}, "on_each_pair's_order": {"agree": 3, "disagree": 0}, "mean_difference": -0.0333, "mean_absolute_difference_as_percent_of_the_mean_size": 2.5, "mean_absolute_difference_in_changes_between_members_as_percent_of_their_mean_size": 4.9}}}, {"quantity": "the threshold at 0 K of dissociative ionisation, in eV", "methods_and_checks": ["A threshold is the least energy that an electron has to bring for the parts at rest, with no barrier or resonance calculated, and a negative one means that the step gives out energy. Single points in PySCF, in a triple-zeta basis with diffuse functions (quadruple zeta for CCSD(T)), on ωB97X-D3(BJ) structures, with a shared spin–orbit shift and, unless the value is vertical, zero-point energy. A member may never have been made. Each ion has the lowest form that any start reached. Other isomers weren't searched for, and may lie lower. The check that follows covers only the members that are marked as within it. On 16 measured thresholds of dissociative ionisation (of halomethanes, three hydrides and three carbonyls), ωB97M-V is off by a mean of 0.25 eV (2.1%), which passes the limit of 3% that was set beforehand, as do its trends."], "members": [{"member": "e⁻ + BCl → B⁺ + Cl + 2 e⁻", "ωB97M-V": 13.59, "PBE0-D3(BJ)": 13.89, "r²SCAN-D4": 14.02, "B2GP-PLYP-D3(BJ)": 13.59, "CCSD(T)": 13.44}, {"member": "e⁻ + BMeCl → BMe⁺ + Cl + 2 e⁻", "ωB97M-V": 12.78, "PBE0-D3(BJ)": 12.9, "r²SCAN-D4": 12.87, "B2GP-PLYP-D3(BJ)": 12.73, "CCSD(T)": 12.79}, {"member": "e⁻ + BMe2Cl → BMe2⁺ + Cl + 2 e⁻", "ωB97M-V": 11.29, "PBE0-D3(BJ)": 11.35, "r²SCAN-D4": 11.33, "B2GP-PLYP-D3(BJ)": 11.28, "CCSD(T)": 11.4}], "agreement": {"margin": 0.05, "all methods": {"on_each_member's_sign": {"agree": 3, "disagree": 0}, "on_each_pair's_order": {"agree": 3, "disagree": 0}}, "PBE0-D3(BJ) against ωB97M-V": {"on_each_member's_sign": {"agree": 3, "disagree": 0}, "on_each_pair's_order": {"agree": 3, "disagree": 0}, "mean_difference": 0.16, "mean_absolute_difference_as_percent_of_the_mean_size": 1.3, "mean_absolute_difference_in_changes_between_members_as_percent_of_their_mean_size": 10.4}, "r²SCAN-D4 against ωB97M-V": {"on_each_member's_sign": {"agree": 3, "disagree": 0}, "on_each_pair's_order": {"agree": 3, "disagree": 0}, "mean_difference": 0.187, "mean_absolute_difference_as_percent_of_the_mean_size": 1.5, "mean_absolute_difference_in_changes_between_members_as_percent_of_their_mean_size": 17.0}, "B2GP-PLYP-D3(BJ) against ωB97M-V": {"on_each_member's_sign": {"agree": 3, "disagree": 0}, "on_each_pair's_order": {"agree": 3, "disagree": 0}, "mean_difference": -0.02, "mean_absolute_difference_as_percent_of_the_mean_size": 0.2, "mean_absolute_difference_in_changes_between_members_as_percent_of_their_mean_size": 2.2}, "CCSD(T) against ωB97M-V": {"on_each_member's_sign": {"agree": 3, "disagree": 0}, "on_each_pair's_order": {"agree": 3, "disagree": 0}, "mean_difference": -0.01, "mean_absolute_difference_as_percent_of_the_mean_size": 0.7, "mean_absolute_difference_in_changes_between_members_as_percent_of_their_mean_size": 11.3}}}, {"quantity": "the threshold at 0 K of dissociative attachment, with the electron on what remains, in eV", "methods_and_checks": ["A threshold is the least energy that an electron has to bring for the parts at rest, with no barrier or resonance calculated, and a negative one means that the step gives out energy. Single points in PySCF, in a triple-zeta basis with diffuse functions (quadruple zeta for CCSD(T)), on ωB97X-D3(BJ) structures, with a shared spin–orbit shift and, unless the value is vertical, zero-point energy. A member may never have been made. Each ion has the lowest form that any start reached. Other isomers weren't searched for, and may lie lower. Thresholds of attachment aren't checked against measurements."], "members": [{"member": "e⁻ + BCl → B⁻ + Cl", "ωB97M-V": 5.02, "PBE0-D3(BJ)": 4.78, "r²SCAN-D4": 4.68, "B2GP-PLYP-D3(BJ)": 4.91, "CCSD(T)": 4.95}, {"member": "e⁻ + BMe2Cl → BMe2⁻ + Cl", "ωB97M-V": 5.37, "PBE0-D3(BJ)": 5.39, "r²SCAN-D4": 5.37, "B2GP-PLYP-D3(BJ)": 5.33, "CCSD(T)": 5.17}], "agreement": {"margin": 0.05, "all methods": {"on_each_member's_sign": {"agree": 2, "disagree": 0}, "on_each_pair's_order": {"agree": 1, "disagree": 0}}, "PBE0-D3(BJ) against ωB97M-V": {"on_each_member's_sign": {"agree": 2, "disagree": 0}, "on_each_pair's_order": {"agree": 1, "disagree": 0}, "mean_difference": -0.11, "mean_absolute_difference_as_percent_of_the_mean_size": 2.5, "mean_absolute_difference_in_changes_between_members_as_percent_of_their_mean_size": 74.3}, "r²SCAN-D4 against ωB97M-V": {"on_each_member's_sign": {"agree": 2, "disagree": 0}, "on_each_pair's_order": {"agree": 1, "disagree": 0}, "mean_difference": -0.17, "mean_absolute_difference_as_percent_of_the_mean_size": 3.3, "mean_absolute_difference_in_changes_between_members_as_percent_of_their_mean_size": 97.1}, "B2GP-PLYP-D3(BJ) against ωB97M-V": {"on_each_member's_sign": {"agree": 2, "disagree": 0}, "on_each_pair's_order": {"agree": 1, "disagree": 0}, "mean_difference": -0.075, "mean_absolute_difference_as_percent_of_the_mean_size": 1.4, "mean_absolute_difference_in_changes_between_members_as_percent_of_their_mean_size": 20.0}, "CCSD(T) against ωB97M-V": {"on_each_member's_sign": {"agree": 2, "disagree": 0}, "on_each_pair's_order": {"agree": 1, "disagree": 0}, "mean_difference": -0.135, "mean_absolute_difference_as_percent_of_the_mean_size": 2.6, "mean_absolute_difference_in_changes_between_members_as_percent_of_their_mean_size": 37.1}}}]}